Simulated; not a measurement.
{"film": "amorphous In–Ga–Zn oxide (In:Ga:Zn = 1:1:2)", "defect": "one H in an oxygen vacancy", "method": "Plane-wave PAW DFT in VASP 6.6.1, with the potentials In_d, Ga_d_GW, Zn, O and H, at 450 eV, in a periodic amorphous cell of about 72 metal atoms, made self-consistent at the one k-point (¼, ¼, ¼). Each run begins with a rough one in PBEsol, which in a charged cell gives a BRMIX warning, as it starts from neutral atoms. Every run is a single point at a structure that r²SCAN relaxed in our DFT code, in a cell that a learned potential had quenched. A defect's structure is a minimum from a search about one site. It needn't be the lowest there, nor its charge the stable one. The cell has one defect for about 100 O, and a uniform background cancels any charge. Its O are matched to the perfect film's by the least movement, which also names any vacant site, and a distance from the defect is from the nearest of that site and its H. r²SCAN and LAK are meta-GGAs, and HSE06 is a screened hybrid. A hyperfine coupling, as ESR or ENDOR sees it, is between the cell's one unpaired electron and a nucleus, with the atoms at rest, scalar relativity and no spin–orbit coupling. It has an isotropic (Fermi contact) part and a dipolar one, and its principal values include both. The core's polarisation is included for O, and left out for the metals. The nuclear g-factors are 5.586 for ¹H, −0.758 for ¹⁷O, 1.231 for ¹¹⁵In, 1.344 for ⁶⁹Ga and 0.350 for ⁶⁷Zn, from PySCF's table. An atom's spin is that within its own sphere, so the atoms' spins add up to less than one, and H's small sphere holds only about 37% of a neutral H atom's. The spread is the share of the atoms over which the spin lies, by the participation ratio of their spins' sizes. The pattern's standard deviation is that in field of all the ESR lines together, resolved splittings included, from the couplings of all the cell's In, Ga and H, taken as those isotopes, over all directions, at a g of 2 and in a much greater field. It isn't one line's width, and where one nucleus gives most of it, ESR may see separate lines. In, Ga and Zn count as bonded to O within 2.65, 2.35 and 2.5 Å, and to H within 2.45, 2.2 and 2.25, and H to O within 1.3.", "film's_making": "The film is modelled by 8 cubic, periodic and stoichiometric cells of 162 atoms, with no surface and no hydrogen of their own. A learned potential cooled each from a melt, at 30 K/ps from 1,900 to 700 K, at no pressure. Most compositions were cooled more slowly, but those like this one then tend to crystallise. r²SCAN relaxed the cells to zero pressure, though a cube keeps a shear stress of about 1 GPa, and aged them: it put a vacancy (neutral, and +2) or a proton at each O, or a hydride beside each metal atom, relaxed, undid that and relaxed again, and kept any form that was over 0.04 eV lower with no O–O or metal–metal bond. A wider search can still find lower ones. A sputtered or ALD film isn't made so, and its structure may differ.", "known_errors": "Such a form is almost never the stable one, and many sites have none. Of about 2,100, 99% lay over the mean of the two neighbouring charges in HSE06, and a neutral H atom by 1.7 to 3.2 eV. In eight small radicals in r²SCAN, each element's largest principal values were on average within 3% of those of PySCF with all electrons. In another, whose spin lies in a p orbital of O, r²SCAN's isotropic part there was 50% too large, and HSE06's 4%. At a Zn with spin in its d shell, the core's term that is left out can exceed the isotropic coupling. In six defects' cells in r²SCAN, four k-points moved the largest isotropic coupling by at most 3%, though in three the gap closed, so a larger cell, which wasn't tried, might not hold the electron so. LAK's and HSE06's values are at r²SCAN's structure, and would differ at their own. No second code has repeated a film.", "lab_check": "Against the largest principal values at ten nuclei, of interstitial Zn in ZnSe, H in CaF₂, muonium in MgO and the radicals ZnH, GaO and InO, HSE06's median miss was 5%, with eight within 30%, which passes our bars of 15% and three quarters. r²SCAN's was 5%, and LAK's 6%. But the only Ga and In among them, in GaO and InO, were 46 and 68% too small in HSE06, 30 and 44% in r²SCAN, and 10 and 12% in LAK. We found no measured coupling of a vacancy, or in a film.", "series": "Hyperfine couplings: single H atoms in oxygen vacancies in amorphous In–Ga–Zn oxide (In:Ga:Zn = 1:1:2)", "cell": {"name": "cell 4, site 136, from a later search", "atoms_with_no_defect": "In18 Ga18 Zn36 O90", "side_Å": 12.73, "film's_density_g/cm³": 5.67}, "charge": "0", "hydrogen_is": "H on metal", "metals_about_the_vacant_site_in_the_perfect_film": "InGaZn2", "atoms_within_4_Å_of_the_defect_or_described_below,_by_their_numbers_in_this_cell,_xyz_in_Å": "the vacant site: 0.13 -0.03 -0.64; H 161: 0.00 0.00 0.00; In 9: -0.24 1.18 -1.66; Ga 35: 0.90 0.16 1.67; Zn 59: -0.91 -1.77 0.38; Zn 46: 1.50 -0.85 -2.44; O 118: 0.66 -1.71 1.71; O 106: -0.26 1.49 2.16; O 137: -2.63 -1.01 -0.38; O 101: 2.64 0.55 1.23; O 144: 2.39 -1.94 -0.95; O 160: -0.53 2.97 -0.50; O 113: 2.89 0.44 -2.33; O 75: -2.33 1.52 -2.18; O 100: -0.89 -3.14 -1.12; Zn 48: 1.70 -2.94 0.52; Ga 28: -3.30 0.62 -0.81; O 105: 0.67 2.30 -3.20; In 2: 3.81 -0.37 -0.44; O 80: 0.98 -2.15 -3.67; Ga 24: 2.46 2.24 -2.64; O 157: -2.04 -3.02 1.44; O 151: 2.55 3.04 -1.00; In 1: -0.48 3.51 1.72; O 143: 1.39 -0.05 3.71", "electrons": "one more than O²⁻, OH⁻, H⁻ and H₂ need", "spin's_spread": {"r²SCAN": 0.05, "LAK": 0.048, "HSE06": 0.043}, "atom_with_the_most_spin_in_its_sphere": {"r²SCAN": "In 9", "LAK": "In 9", "HSE06": "In 9"}, "nuclei,_which_are_any_H_and_the_atoms_with_the_most_spin_or_contact_density": [{"nucleus": "¹H of atom 161", "neighbours_(and_how_many_O_each_metal_has)": "Ga at 1.90 Å (4 O), Zn at 2.02 Å (4 O), In at 2.05 Å (3 O); nearest O at 2.50 and 2.64 Å", "spin_in_s,_p_and_d": {"r²SCAN": "0.056 0.002 0.000", "LAK": "0.050 0.002 0.000", "HSE06": "0.054 0.002 0.000"}, "isotropic_coupling_MHz": {"r²SCAN": 221, "LAK": 198, "HSE06": 209}, "principal_values_MHz": {"r²SCAN": [215, 217, 230], "LAK": [192, 195, 208], "HSE06": [202, 205, 219]}}, {"nucleus": "¹¹⁵In of atom 9", "neighbours": "O at 2.11, 2.16 and 2.18 Å; H at 2.05 Å; nearest metal Zn at 2.78 Å", "from_the_defect_Å": 1.63, "in_the_perfect_film": "O at 2.03, 2.03, 2.04 and 2.09 Å; nearest metal Zn at 3.16 Å", "moved_from_there_Å": 0.56, "spin_in_s,_p_and_d": {"r²SCAN": "0.117 0.059 0.006", "LAK": "0.125 0.066 0.003", "HSE06": "0.142 0.061 0.008"}, "isotropic_coupling_MHz": {"r²SCAN": 3788, "LAK": 3897, "HSE06": 4097}, "principal_values_MHz": {"r²SCAN": [3715, 3724, 3926], "LAK": [3813, 3827, 4051], "HSE06": [4016, 4027, 4247]}}, {"nucleus": "⁶⁷Zn of atom 46", "neighbours": "O at 1.87, 1.90 and 2.05 Å; nearest metal In at 2.78 Å", "from_the_defect_Å": 2.41, "in_the_perfect_film": "O at 1.87, 1.91, 2.03 and 2.08 Å; nearest metal In at 3.05 Å", "moved_from_there_Å": 0.35, "spin_in_s,_p_and_d": {"r²SCAN": "0.020 0.036 0.021", "LAK": "0.021 0.039 0.020", "HSE06": "0.022 0.037 0.018"}, "isotropic_coupling_MHz": {"r²SCAN": 91, "LAK": 89, "HSE06": 91}, "principal_values_MHz": {"r²SCAN": [80, 87, 106], "LAK": [77, 83, 106], "HSE06": [80, 86, 106]}}, {"nucleus": "¹⁷O of atom 105", "neighbours_(and_how_many_O_each_metal_has)": "Ga at 1.87 Å (4 O), Zn at 1.95 Å (4 O), In at 2.11 Å (3 O)", "from_the_defect_Å": 3.5, "in_the_perfect_film": "Ga at 1.89 Å (4 O), Zn at 1.98 Å (4 O), In at 2.03 Å (4 O)", "moved_from_there_Å": 0.06, "spin_in_s,_p_and_d": {"r²SCAN": "0.007 0.068 0.000", "LAK": "0.008 0.071 0.000", "HSE06": "0.008 0.068 0.000"}, "isotropic_coupling_MHz": {"r²SCAN": -65.9, "LAK": -68.1, "HSE06": -68.1}, "principal_values_MHz": {"r²SCAN": [-52.4, -52.8, -92.4], "LAK": [-55.0, -55.7, -93.5], "HSE06": [-54.2, -54.6, -95.5]}}, {"nucleus": "¹⁷O of atom 113", "neighbours_(and_how_many_O_each_metal_has)": "Ga at 1.87 Å (4 O), Zn at 1.90 Å (3 O), In at 2.25 Å (6 O)", "from_the_defect_Å": 3.27, "in_the_perfect_film": "Ga at 1.84 Å (4 O), Zn at 1.91 Å (4 O), In at 2.25 Å (6 O)", "moved_from_there_Å": 0.12, "spin_in_s,_p_and_d": {"r²SCAN": "0.003 0.059 0.000", "LAK": "0.004 0.061 0.000", "HSE06": "0.003 0.057 0.000"}, "isotropic_coupling_MHz": {"r²SCAN": -27.9, "LAK": -31.7, "HSE06": -25.7}, "principal_values_MHz": {"r²SCAN": [-16.1, -16.2, -51.5], "LAK": [-20.2, -20.7, -54.1], "HSE06": [-14.2, -14.3, -48.5]}}, {"nucleus": "⁶⁹Ga of atom 35", "neighbours": "O at 1.84, 1.84, 1.88 and 2.11 Å; H at 1.90 Å; nearest metal Zn at 2.94 Å", "from_the_defect_Å": 1.9, "in_the_perfect_film": "O at 1.82, 1.83, 1.90 and 1.91 Å; nearest metal Zn at 2.87 Å", "moved_from_there_Å": 0.59, "spin_in_s,_p_and_d": {"r²SCAN": "0.005 0.014 0.009", "LAK": "0.005 0.014 0.009", "HSE06": "0.005 0.015 0.009"}, "isotropic_coupling_MHz": {"r²SCAN": 94, "LAK": 83, "HSE06": 87}, "principal_values_MHz": {"r²SCAN": [79, 81, 121], "LAK": [68, 70, 110], "HSE06": [73, 75, 115]}}, {"nucleus": "⁶⁷Zn of atom 59", "neighbours": "O at 1.99, 2.03, 2.03 and 2.05 Å; H at 2.02 Å; nearest metal Zn at 2.87 Å", "from_the_defect_Å": 2.02, "in_the_perfect_film": "O at 2.00, 2.01, 2.05, 2.05 and 2.25 Å; nearest metal Ga at 2.87 Å", "moved_from_there_Å": 0.17, "spin_in_s,_p_and_d": {"r²SCAN": "0.003 0.003 0.006", "LAK": "0.003 0.003 0.005", "HSE06": "0.004 0.004 0.005"}, "isotropic_coupling_MHz": {"r²SCAN": 15.9, "LAK": 14.6, "HSE06": 16.1}, "principal_values_MHz": {"r²SCAN": [13.8, 15.3, 18.5], "LAK": [12.7, 13.9, 17.2], "HSE06": [14.2, 15.3, 18.6]}}], "ESR_pattern's_standard_deviation_mT": {"whole": {"r²SCAN": 388.9, "LAK": 400.1, "HSE06": 420.6}, "without_the_nucleus_that_adds_most": {"r²SCAN": 6.9, "LAK": 5.8, "HSE06": 6.1}}, "run_times": ["r²SCAN single point with spin, and hyperfine couplings, in VASP (162 atoms): 1,754 s on 16 vCPUs (AMD EPYC).", "LAK single point with spin, and hyperfine couplings, in VASP (162 atoms): 1,767 s on 16 vCPUs (Intel Xeon).", "HSE06 single point with spin, and hyperfine couplings, in VASP (162 atoms): 3,555 s on 32 vCPUs (AMD EPYC)."]}